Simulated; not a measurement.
{"formula": "Y2FeIn", "space_group": "P4/mmm", "property": "magnetic ground state among collinear orders", "method": {"name": "r²SCAN", "program": "dft", "known_error": "On metals of V to Ni other than oxides and halides in our tests, it told rightly whether a magnet has a net moment or is an antiferromagnet in 82 of 96, made strong magnets' net moments 14% too large on average, and gave moments to 13 of 22 that have no magnetic order. Its competing phases and elements may have used any of our builds. Put on one zero, their energies agreed within 0.13 meV per atom in nine of ten, but about one magnetic run in fifty ended in another state."}, "notes": ["The moments are spins alone, and a site's is that within a sphere whose radius is about 0.4 of its atom's shortest bond.", "Moments that are too large can reverse the polarisation's sign, as they do in iron.", "r²SCAN puts the magnetic metals Cr, Fe and Co too low in energy beside many of their compounds, so one that has been made can seem unstable, most of all where that element is among its competing phases.", "In our tests r²SCAN made most magnetic metals' net moments too large, a few by over half. A weak moment can be several times too large, and even a large one may not be real."], "caution": "Some of these results are doubtful; see the notes after them.", "structure": {"cell": {"a": 3.54, "c": 7.658}, "sites": [["Y", "2g", 0, 0, 0.2255], ["Fe", "1c", 0.5, 0.5, 0], ["In", "1d", 0.5, 0.5, 0.5]], "relaxed_in": "r²SCAN", "starting_structure": "a guess, made by putting other elements into a structure that a learned potential had relaxed, and scaling its cell"}, "values": {"magnetic_order": "ferromagnetic", "kind_of_order_is_decided_in_this_method": true, "net_moment_μB_per_formula_unit": 1.94, "magnetisation_T": 0.24, "site_moments_μB": {"Y": -0.2, "Fe": 2.8, "In": 0.03}, "spin_polarisation_at_fermi_level_percent": -38, "list_of_orders": [{"order": "parallel spins", "energy_meV_per_magnetic_atom": 0}, {"order": "spins opposed in none of the Fe–Fe pairs at 3.54 Å, none at 5.00 Å and half at 7.67 Å", "energy_meV_per_magnetic_atom": 11.4}, {"order": "spins opposed in none of the Fe–Fe pairs at 3.54 Å, none at 5.00 Å and all at 7.67 Å", "energy_meV_per_magnetic_atom": 16.9}, {"order": "spins opposed in half of the Fe–Fe pairs at 3.54 Å, all at 5.00 Å and none at 7.67 Å", "energy_meV_per_magnetic_atom": 127}, {"order": "spins opposed in all of the Fe–Fe pairs at 3.54 Å, none at 5.00 Å and all at 7.67 Å", "energy_meV_per_magnetic_atom": 162}]}, "ground_state": {"method": "r²SCAN", "program": "dft", "energy_above_hull_meV_per_atom": 168}, "notes_on_the_results": {"notes": ["By their coarse meshes of k-points, the list's energies can be several meV off.", "The polarisation is averaged over about 0.1 eV, and is negative since it favours the minority spin.", "This is the lowest state found from nine collinear starts. The list's distances and energies, per Fe, are from rougher runs with fewer k-points, on the structure relaxed from parallel spins. With the two compared states relaxed and with the full k-points, the best other state of short period (spins opposed in none of the pairs at 3.54 Å, none at 5.00 Å and all at 7.67 Å) lies 18.2 meV per Fe higher. An order that turns over less often, as with two layers up and two down, or unevenly, as with one spin in four, lies closer to parallel spins, at +12.1 meV per Fe with the full k-points, but isn't counted as the best other state. The list leaves out further states, from +129 up."]}}